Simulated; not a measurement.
{"formula": "CsPbDyI6", "space_group": "P312", "property": "electric field gradients and quadrupole couplings", "method": {"name": "r²SCAN+rVV10", "program": "our DFT code", "known_error": "In our tests on 74 crystals, 83 quadrupole couplings of various elements lay typically 10% from the measured ones, and within 25% four times in five, though small ones can be far off."}, "notes": ["The gradients are for atoms at rest. Vzz is the tensor's principal value of largest size. A coupling is the size of eQVzz/h, for the isotope's tabulated quadrupole moment Q (Stone, IAEA, INDC(NDS)-0833, 2021).", "Spin–orbit coupling is left out, which can move the gradients at and beside Pb and I. In our tests it moved some heavy elements' by next to nothing, and Bi's in Bi₂Se₃ by over half.", "We haven't compared a gradient at Pb with measurement, so the known error doesn't cover it.", "Any hyperfine field from the 4f moments of Dy is left out.", "The remaining notes are on the crystal's structure and ground state.", "Dy is calculated as trivalent, with its 4f electrons held in the core, so their moment and levels are left out. Its PAW file is pslibrary's, regenerated with an added f projector that was set by agreement with VASP.", "The gap in r²SCAN+rVV10 is usually too narrow, but the 4f levels that are left out, above all Pr's and Tb's, can really lie inside a wide gap, and make the real one narrower still.", "With spin–orbit coupling a gap in r²SCAN+rVV10 is usually too narrow, so it needn't be nearer the real one than the gap without.", "The ground state's values with spin–orbit coupling are our DFT code's without it, plus the changes that VASP finds in r²SCAN, since our DFT code can't add it with our PAW files that hold 4f electrons in the core."], "caution": "The crystal's structure or ground state is in some doubt; see the notes after the results.", "structure": {"cell": {"a": 8.137, "c": 7.827}, "sites": [["Cs", "1a", 0, 0, 0], ["Pb", "1d", "1/3", "2/3", 0.5], ["Dy", "1f", "2/3", "1/3", 0.5], ["I", "6l", 0.3903, 0.0175, 0.7317]], "relaxed_in": "r²SCAN+rVV10", "starting_structure": "a calculated one from the Alexandria database"}, "values": {"sites": {"Cs": {"Vzz_1e21_V_per_m2": -0.38, "asymmetry": 0.0, "isotope": "133Cs", "quadrupole_coupling_size_MHz": 0.031, "highest_NQR_line_MHz": 0.007}, "Pb": {"Vzz_1e21_V_per_m2": -1.02, "asymmetry": 0.0}, "Dy": {"Vzz_1e21_V_per_m2": null}, "I": {"Vzz_1e21_V_per_m2": -15.9, "asymmetry": 0.49, "Vzz_axis": "at 88° to its shortest bond (to Dy)", "isotope": "127I", "quadrupole_coupling_size_MHz": 265, "highest_NQR_line_MHz": 76.1}}}, "ground_state": {"method": "r²SCAN+rVV10", "program": "our DFT code", "energy_above_hull_meV_per_atom": 46, "magnetic_order_without_4f_moments": "none"}, "notes_on_the_results": {"notes": ["In 10²¹ V/m², Vzz comes out as −2.31 (asymmetry 0.00) at Dy. That isn't given as a value, since the 4f electrons are frozen as a round shell, which leaves out their own gradient.", "By Löwdin's projections, I's p orbital along the axis of Vzz holds 1.88 electrons, and the two across it 1.73 each on average. These counts move charge from anions to cations, so they compare only between sites with like neighbours, and to about 0.03 electron. In our tests an imbalance of under 0.2 electron followed the gradient poorly.", "The remaining notes are on the crystal's structure and ground state.", "The ground state's band edges weren't searched for again with spin–orbit coupling, so its gap with that may be too wide."]}, "run_times": {"this_property": ["Our DFT code, r²SCAN+rVV10 single point with electric field gradients (9 atoms, 96 k-points): 49 s on 4 vCPUs (Intel Xeon).", "Our DFT code, r²SCAN+rVV10 single point (9 atoms, 96 k-points): 58 s on 4 vCPUs (Intel Xeon).", "Together these used 7.1 vCPU-minutes."]}}